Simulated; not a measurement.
{"formula": "LaScP", "space_group": "P4/nmm", "property": "a calculation that gave no result", "of": {"calculation": "magnetocrystalline anisotropy", "settings": {"functional": "r2SCAN", "self-consistent": false}}, "method": {"name": "magnetocrystalline anisotropy, for the crystal as relaxed in r²SCAN", "program": "dft"}, "notes": ["The remaining notes are on the crystal's structure and ground state.", "r²SCAN can give a metal moments that are too large, or that the real one lacks, and can choose the wrong order."], "structure": {"origin_choice": 2, "cell": {"a": 4.145, "c": 8.289}, "sites": [["La", "2c", 0.25, 0.25, 0.3518], ["Sc", "2a", 0.75, 0.25, 0], ["P", "2c", 0.25, 0.25, 0.7748]], "relaxed_in": "r²SCAN", "starting_structure": "a calculated one from the Alexandria database"}, "ground_state": {"method": "r²SCAN", "program": "dft", "energy_above_hull_meV_per_atom": 41, "magnetic_order": "ferromagnetic"}, "notes_on_the_results": {"notes": ["The anisotropy is not settled, since the spins' response to spin–orbit coupling could not be solved."]}, "run_times": {"this_calculation": ["r²SCAN single point with force-theorem magnetic anisotropy, stopped by an error (6 atoms, 405 k-points, spin-polarised): 18 s on 16 vCPUs (Intel Xeon)."]}}